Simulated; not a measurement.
{"formula": "Ca2AlTaO6", "space_group": "P2_1/c", "property": "Seebeck coefficient against doping and temperature", "of": {"carriers": "electrons"}, "method": {"name": "Boltzmann equation at a constant relaxation time, on HSE06's bands with spin–orbit coupling, as our own script fitted them to its levels and r²SCAN's", "program": "The DFT code and BoltzTraP2 26.3.1"}, "notes": ["BoltzTraP2 interpolated the bands from 239 k-points that symmetry leaves distinct, and misses further points near the edges by about 1 meV.", "Each mass is that of one parabolic band with as many electrons and the same conductivity or Seebeck coefficient.", "The values without an axis are for grains of all orientations side by side. In so low a symmetry the axes are the conductivity's principal ones, which are found anew at each doping and temperature.", "While one sign of carrier conducts, the coefficient depends on how the relaxation time changes with energy, and not on its length. The second set of values has scattering in proportion to the density of states, which in doped crystals missed measurements by more, nearly always falling short, and sometimes had the wrong sign.", "Doping only moves the Fermi level in the static crystal's bands, which is crude at 10²¹ per cm³. Phonon drag and polarons are left out, and whether the crystal can be so doped or so heated isn't calculated.", "The remaining notes are on the crystal's structure and ground state.", "In a wide-gap oxide of Ti, V, Nb, Ta, Mo or W, the gap in r²SCAN is typically 0 to 15% below the measured edge of absorption, by our tests."], "caution": "Some of these results are doubtful; see the notes after them.", "structure": {"cell": {"a": 5.361, "b": 5.423, "c": 9.299, "beta": 125.07}, "sites": [["Ca", "4e", 0.2415, 0.0359, 0.749], ["Al", "2a", 0, 0, 0], ["Ta", "2d", 0.5, 0, 0.5], ["O", "4e", 0.1705, 0.2173, 0.4627], ["O", "4e", 0.2449, 0.709, 0.4621], ["O", "4e", 0.3172, 0.0163, 0.2452]], "relaxed_in": "r²SCAN", "starting_structure": "a calculated one from the Open Quantum Materials Database"}, "values": {"net_doping_per_cm3": [1e+18, 1e+19, 1e+20, 1e+21], "seebeck_coefficient_microvolt_per_K": {"300 K": [-571, -375, -199, -82], "600 K": [-699, -502, -309, -144], "900 K": [-764, -565, -369, -185]}, "seebeck_coefficient_with_scattering_by_density_of_states_microvolt_per_K": {"300 K": [-483, -287, -114, -27], "600 K": [-598, -400, -210, -62], "900 K": [-669, -471, -276, -101]}, "seebeck_coefficient_by_axis_microvolt_per_K": {"best conducting": {"300 K": [-566, -370, -191, -73], "600 K": [-684, -486, -294, -128], "900 K": [-747, -549, -352, -200]}, "second": {"300 K": [-575, -380, -205, -90], "600 K": [-714, -516, -324, -159], "900 K": [-780, -582, -385, -169]}, "third": {"300 K": [-573, -378, -203, -85], "600 K": [-704, -506, -313, -145], "900 K": [-764, -566, -370, -184]}}, "conductivity_over_relaxation_time_1e18_per_ohm_m_s": {"300 K": [0.017, 0.17, 1.6, 13], "600 K": [0.013, 0.13, 1.3, 11], "900 K": [0.01, 0.1, 1.0, 9.0]}, "conductivity_over_relaxation_time_by_axis_1e18_per_ohm_m_s": {"best conducting": {"300 K": [0.022, 0.21, 2.0, 15], "600 K": [0.016, 0.16, 1.5, 12], "900 K": [0.011, 0.11, 1.1, 10]}, "second": {"300 K": [0.015, 0.15, 1.5, 13], "600 K": [0.013, 0.13, 1.3, 12], "900 K": [0.011, 0.11, 1.1, 9.4]}, "third": {"300 K": [0.013, 0.13, 1.2, 11], "600 K": [0.011, 0.11, 1.0, 9.2], "900 K": [0.0084, 0.084, 0.83, 7.3]}}, "fermi_level_above_the_conduction_band_bottom_eV": {"300 K": [-0.1, -0.04, 0.03, 0.15], "600 K": [-0.28, -0.16, -0.03, 0.12], "900 K": [-0.49, -0.31, -0.13, 0.07]}, "conductivity_mass_in_electron_masses": {"300 K": [1.7, 1.7, 1.8, 2.2], "600 K": [2.1, 2.1, 2.2, 2.5], "900 K": [2.7, 2.7, 2.8, 3.1]}, "seebeck_mass_in_electron_masses": {"300 K": [1.8, 1.8, 2.0, 2.9], "600 K": [2.5, 2.5, 2.5, 2.9], "900 K": [2.7, 2.7, 2.7, 2.8]}, "highest_power_factor_over_relaxation_time_1e10_W_per_m_K2_s": {"300 K": 8.9, "600 K": 23, "900 K": 31}, "doping_at_that_power_factor_per_cm3": {"300 K": 7e+20, "600 K": 1e+21, "900 K": 1e+21}, "seebeck_coefficient_at_that_power_factor_microvolt_per_K": {"300 K": -98, "600 K": -146, "900 K": -185}, "with_a_coefficient_of_at_least_100_microvolt_per_K": {"highest_power_factor_over_relaxation_time_1e10_W_per_m_K2_s": {"300 K": 8.9}, "doping_at_that_power_factor_per_cm3": {"300 K": 6e+20}, "seebeck_coefficient_at_that_power_factor_microvolt_per_K": {"300 K": -102}}, "gap_of_these_bands_eV": 5.8}, "ground_state": {"method": "r²SCAN", "program": "dft", "energy_above_hull_meV_per_atom": 0, "magnetic_order": "none"}, "notes_on_the_results": {"notes": ["The bands are r²SCAN's, corrected by a fit to HSE06's own levels at 38 k-points. Near the edges the fit misses a point that is left out of it by about 4 meV, on average.", "The bands have a gap of 5.80 eV, against a gap of 4.68 eV in r²SCAN with spin–orbit coupling.", "Within 0.3 eV of their bottom, the conduction bands have minima at Γ (one valley) and at Γ (one valley, 0.07 eV higher).", "The highest power factor is sought among the dopings of 10¹⁷ to 10²¹ per cm³ that give the coefficient the carriers' own sign, and leave the Fermi level within 0.5 eV of the gap. At 900 K it is still rising at one of those limits. At 300 K its coefficient is under 100 μV/K in size, so the carriers' own conduction of heat would leave a poor thermoelectric."], "on_the_method": {"known_error": "In our only tests with gaps over 1 eV in r²SCAN, on three oxides and TiCoSb, whose gaps reach 2.2 eV, it fell short of all 14 measured coefficients, typically by a third."}}, "run_times": {"this_property": ["r²SCAN+SOC single point with band energies, 5 runs (20 atoms, 36 k-points): from 11 s (bands at 8 k-points) to 42 s (bands at 74 k-points) on 16 vCPUs (AMD EPYC), summing to 2.6 min.", "Gaussian-process model of a hybrid's correction to the bands, 3 runs: 3 s each on 4 vCPUs (AMD EPYC), summing to 9 s.", "HSE06+SOC single point with band energies, 2 runs (20 atoms, 18 k-points, light settings): 1.9 min (bands at 12 k-points) and 2.7 min (bands at 18 k-points) on 16 vCPUs (AMD EPYC).", "BoltzTraP2, band interpolation and Boltzmann transport (20 atoms, 20 bands, 239 irreducible k-points): 8 s on 4 vCPUs (AMD EPYC).", "BoltzTraP2, band interpolation and search for valleys (20 atoms, 20 bands, 239 irreducible k-points): 3 s on 4 vCPUs (AMD EPYC).", "Together these used 1.9 vCPU-hours."]}}